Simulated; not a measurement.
{"formula": "Pb2NbO2(SeO3)2Cl", "space_group": "P2_1", "property": "point defect", "of": {"defect": "Nb vacancy"}, "method": {"name": "r²SCAN supercell at one k-point, searched from several starting structures in PBEsol, corrected for its size, and set against HSE06's band edges", "program": "VASP 6.6.1, with our DFT code for the band edges and the permittivity, and pydefect 0.10.1 for the correction"}, "notes": ["Charges from +3 to −5 were calculated, in a supercell of 56 atoms whose images lie 10.2 Å apart. There, at one mean-value k-point, away from Γ, VASP relaxed 71 defect structures with PBEsol, and then, with r²SCAN, the best at each charge that the defect held. A relaxation stops, often at its first step in the second functional, once it is predicted to gain under 4 meV more in the first or 8 meV in the second, and that gain is counted. One that runs out of steps may have up to 50 meV left. The size correction (after Kumagai and Oba) uses a static permittivity of 13 to 29 by axis.", "Each charge's spin was chosen at a k-point that splits degenerate levels, and in PBEsol unless another came close there, so a higher one may be the true one. Only the nearest neighbours are listed, so longer bonds may be left out.", "The remaining notes are on the crystal's structure and ground state.", "The gap in r²SCAN is typically 20 to 30% too narrow, by our tests."], "caution": "Some of these results are doubtful; see the notes after them.", "values": {"stable_charges": null, "transition_levels": null}, "structure": {"cell": {"a": 8.656, "b": 5.429, "c": 10.803, "beta": 112.31}, "sites": [["Pb", "2a", 0.1837, 0, 0.202], ["Pb", "2a", 0.3122, 0.4523, 0.5213], ["Nb", "2a", 0.342, 0.4465, 0.9302], ["Se", "2a", 0.1142, 0.9479, 0.7932], ["Se", "2a", 0.483, 0.4443, 0.2715], ["Cl", "2a", 0.1421, 0.9306, 0.4523], ["O", "2a", 0.0918, 0.3998, 0.2654], ["O", "2a", 0.1262, 0.2184, 0.8807], ["O", "2a", 0.1759, 0.7344, 0.923], ["O", "2a", 0.3185, 0.3815, 0.1267], ["O", "2a", 0.3289, 0.505, 0.7648], ["O", "2a", 0.421, 0.6967, 0.3339], ["O", "2a", 0.4383, 0.2198, 0.3672], ["O", "2a", 0.4695, 0.1415, 0.9637]], "relaxed_in": "r²SCAN", "starting_structure": "a measured one from the Crystallography Open Database"}, "ground_state": {"method": "r²SCAN", "program": "our DFT code", "energy_above_hull_meV_per_atom": 0, "magnetic_order": "none"}, "notes_on_the_results": {"notes": ["The band edges are HSE06's, by our DFT code, 3.6 eV apart. Aligned by the mean electrostatic potential, HSE06's valence-band top lies 0.47 eV below r²SCAN's, and its conduction-band bottom 0.40 eV above r²SCAN's, whose gap is 2.73 eV with the supercell's settings. These values leave out spin–orbit coupling, which hardly changes the ground state's gap. Unless it is said below, a deep level stays put while those edges move, so its depth changes by that edge's shift.", "The defect's levels aren't settled, since at a charge of +3, +1 and −3 the whole cell rearranged. Started from the same rearrangement, the perfect supercell gains nothing that matters in PBEsol, so the rearrangement is the defect's own, and reaches too far for this cell.", "The study goes on without counting those runs of the defect, so none of the numbers below is settled. That leaves no calculated state at a charge of +3, though one there may be stable. It may lie far lower, so any formation energy below may be far too high, and any charge beyond those that were calculated is a guess. As the Fermi level rises through the gap, the defect's charge goes from +1 to 0, then −1, then −2, then −3, then −5. (+1/0) lies 0.19 eV above the valence-band top and 3.40 eV below the conduction-band bottom. (0/−1) lies 0.94 eV above the valence-band top and 2.66 eV below the conduction-band bottom. (−1/−2) lies 1.55 eV above the valence-band top and 2.04 eV below the conduction-band bottom. (−2/−3) lies 1.71 eV above the valence-band top and 1.88 eV below the conduction-band bottom. (−3/−5) lies 2.13 eV above the valence-band top and 1.46 eV below the conduction-band bottom. It takes more than one electron at once (negative U), and there the charge −4 lies 0.36 eV higher with its hole self-trapped (and its self-interaction taken out).", "At a charge of −5, one O atom nearby moves 1.0 Å away from the site, and then has 1 Se at 1.69 Å, while 3 other O atoms move 0.6 to 0.9 Å away from the site. At a charge of −3, one O atom nearby moves 3.1 Å, into the empty site, and then has 1 O at 1.46 Å. At a charge of −2, with one unpaired electron and 88% of the atoms' spin on two O, one O atom nearby moves 3.1 Å, into the empty site, and then has 1 O at 1.31 Å. At a charge of −1, with two unpaired electrons and 94% of the atoms' spin on two O, one O atom nearby moves 1.2 Å towards the site, and then has 1 O at 1.22 Å, while 2 other O atoms move 0.9 to 1.0 Å away from the site. At a charge of 0, with one unpaired electron and 90% of the atoms' spin on three O, one O atom nearby moves 1.8 Å, into the empty site, and then has 2 O at 1.33 to 1.39 Å, while one other O atom moves 1.2 Å away from the site.", "Formation energy, not settled: 3.95 eV with the Fermi level in mid-gap (4.95 eV at the valence-band top and −4.36 eV at the conduction-band bottom), under the conditions of growth that favour the defect most, with a chemical potential, counted from the element at 0 K, of −7.46 eV for Nb, in equilibrium with Cl₂ gas at 1000 K and 1 bar, O₂ gas at 1000 K and 1 bar and solid PbSeO₃ from the Materials Project. Under the conditions that favour it least, it costs 0.44 eV more. Where the energy is below zero, the defect would form until it had moved the Fermi level.", "At a charge of −4 the defect can capture an electron from the conduction-band bottom, which frees 1.82 eV. Its luminescence isn't settled, since its levels aren't, so these numbers are only for information. The atoms then move, by 7.8 amu^½ Å in mass-weighted distance, and give 2.00 eV to phonons, which is more than that, so it gives off no light. Of that relaxation, 0.80 eV is the correction for the cell's size, mostly for the ions' polarisation beyond it. The motion and its forces are only those within the cell. By the forces that set off that motion, the phonons' mean energy is 44 meV, and so the Huang–Rhys factor is 46. The two states' parabolas cross 0.00 eV up, which is the classical barrier to capture without light. Any error in HSE06's gap passes into these energies. This capture is at the level (−4/−5), 1.77 eV above the valence-band top and 1.82 eV below the conduction-band bottom. That isn't among the levels above, since the state at a charge of −4 misses being stable by 0.36 eV where it comes nearest. In that state the hole traps itself. It is shared by two O, which close from 4.35 to 3.72 Å and hold 32% and 29% of its orbital. A bond forms between one O and one Se, which close from 2.71 to 2.09 Å.", "At a charge of +3, +1, 0, −1 and −3 at least one starting structure didn't settle, or rearranged the whole cell, and is left out. At a charge of −3 or above, the vacancy's holes can bond the anions around it in many ways. So further starting structures brought those anions together, or moved one towards the empty site. The most promising new structures, if any, were also relaxed in r²SCAN, and count where it finds them clearly lower. A still lower one isn't ruled out. At a charge of −5 the correction for the cell's size is 2.3 eV. It takes the charge as a point, and hasn't been tested here at so high a charge, so what rests on that state is less sure than usual. (+1/0) lies inside r²SCAN's own valence band, and is in the gap only if it really stays put while that edge moves to HSE06's.", "These further numbers aren't settled. States at a charge of +3, +1 and −3 aren't counted, since the whole cell rearranged. If they are counted, then by r²SCAN's own states, at +3, +2, +1, 0, −1, −2, −3, −4 and −5, without the trapped one, (+3/0) lies 0.75 eV above the valence-band top, (−1/−3) lies 1.31 eV above the valence-band top, (−3/−5) lies 1.14 eV below the conduction-band bottom and the uncounted state at a charge of +1 misses being stable by 0.12 eV. The formation energy in mid-gap is then 3.31 eV, under the conditions of growth that favour the defect most."], "on_the_method": {"known_error": "This sort of defect wasn't checked systematically, but donors' levels deeper than 0.1 eV were 0.4 eV from measured ones on average, and anion vacancies' 0.6 eV; formation energies were 0.5 eV off for Schottky and Frenkel pairs, nearly all in halides, and a like calculation of neutral oxygen vacancies was 0.8 eV off."}}, "run_times": {"this_property": ["Our DFT code, r²SCAN single point (28 atoms, 24 k-points): 23 s on 4 vCPUs (AMD EPYC).", "Our DFT code, r²SCAN single point (28 atoms, 96 k-points): 22 s on 16 vCPUs (AMD EPYC).", "Our DFT code, HSE06 single point with band energies (28 atoms, 30 k-points, bands at 2 k-points): 3.6 min on 32 vCPUs (Intel Xeon).", "Our DFT code, r²SCAN single point with band energies (28 atoms, 50 k-points, bands at 4 k-points): 15 s on 16 vCPUs (AMD EPYC).", "Our DFT code, r²SCAN DFPT Γ-point phonons, permittivity and Born charges with their ground state (28 atoms, 36 k-points, further k-points of its own for the field's response): 2.9 min on 16 vCPUs (AMD EPYC).", "pydefect, finite-size charge corrections, 94 runs: 2 to 4 s each on 4 vCPUs (AMD EPYC), summing to 3.7 min.", "Its runs, timed or not, include those on the perfect crystal, and any on an element, but not those behind its hull of competing phases."]}}